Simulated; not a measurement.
{"formula": "NiRh6Ir", "space_group": "P4/mmm", "property": "orbital make-up of the electronic states", "method": {"name": "r²SCAN, with Löwdin's projections of the states", "program": "our DFT code", "known_error": "In our tests on 61 crystals, our DFT code and VASP agreed within 0.05 eV on a centre and 1 point on a share nine times in ten, but another choice of orbitals often changes a share by 10 to 60% of itself, and typically moves a centre by 0.1 eV, or by 0.3 for an early metal's d and 0.7 for a metal's p."}, "notes": ["Our DFT code projects the states on free atoms' orbitals, made orthogonal by Löwdin's method, and our own script averages over energy, so counts and shares are approximate.", "A shell's centre is the mean energy of the middle 80% of its filled states, over all its element's atoms, and its marks are the means around their 10% and 90% points. Its count includes its share of the bonds, so a formally empty shell has one too.", "Energies are from the Fermi level, and states are counted down to −12 eV. A shell may have gaps between its marks, so its centre is a mean and needn't be a level. Weight in a distant band can pull a mark far out, and the centre too.", "Densities of states are of both spins, and are converged to about 5%, except beside narrow peaks and in dips. Those at the Fermi level are averaged over about 0.1 eV, so beside a steep edge they take in its tail.", "The rest of the states lies in shells that aren't named, such as most elements' outer s, or in no orbital, as between the atoms. Most metals' empty p shells aren't projected on, so their neighbours' counts and shares take in part of that weight.", "These states are calculated without spin–orbit coupling, which would split Ir 5d.", "The remaining notes are on the crystal's structure and ground state.", "r²SCAN can give a metal moments that are too large, or that the real one lacks, and can choose the wrong order."], "structure": {"cell": {"a": 3.783, "c": 7.529}, "sites": [["Ni", "1a", 0, 0, 0], ["Rh", "1c", 0.5, 0.5, 0], ["Rh", "1d", 0.5, 0.5, 0.5], ["Rh", "4i", 0, 0.5, 0.2476], ["Ir", "1b", 0, 0, 0.5]], "relaxed_in": "r²SCAN", "starting_structure": "a calculated one from the Alexandria database"}, "values": {"filled_shells": {"Ni 3d": {"electrons_per_atom": 8.7, "centre_eV": -2.07, "lower_mark_eV": -4.1, "upper_mark_eV": -0.6}, "Rh 4d": {"electrons_per_atom": 8.2, "centre_eV": -3.13, "lower_mark_eV": -5.7, "upper_mark_eV": -0.7}, "Ir 5d": {"electrons_per_atom": 7.8, "centre_eV": -3.74, "lower_mark_eV": -6.0, "upper_mark_eV": -0.8}}, "states_at_the_fermi_level_per_eV_per_atom": 1.07, "mean_states_per_eV_per_atom_in_ranges_from_the_fermi_level": {"−1.5 to 0 eV": 1.36, "−0.3 to 0 eV": 1.2, "0 to 0.3 eV": 1.11, "0 to 1.5 eV": 1.01}, "shares_at_the_fermi_level_percent": {"Rh 4d": 70, "Ni 3d": 13, "Ir 5d": 11, "the rest": 6}, "states_at_the_fermi_level_per_eV_per_atom_of_its_element": {"Ni 3d": 1.1, "Rh 4d": 1.0, "Ir 5d": 0.92}}, "ground_state": {"method": "r²SCAN", "program": "our DFT code", "energy_above_hull_meV_per_atom": 19, "magnetic_order": "antiferromagnetic"}, "notes_on_the_results": {"notes": ["Within 1.5 eV of the Fermi level the density of states, per eV and atom and averaged over about 0.1 eV, is highest (1.79) at +0.60 eV. Within 1.5 eV of the Fermi level it is lowest (0.29) at the upper end of that range."]}, "run_times": {"this_property": ["Our DFT code, r²SCAN single point with density of states (32 atoms, 147 k-points, 720-point k-mesh for the density of states, spin-polarised): 2.2 min on 16 vCPUs (AMD EPYC)."]}}